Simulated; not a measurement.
{"formula": "Sc2RhB6", "space_group": "Pbam", "property": "surface energy and work function", "of": {"face": "(0 1 0)", "terminations": ["B, with B at 0.16 Å and Sc at 0.25 Å beneath it as cut", "B, with B at 0.63 Å beneath it as cut"]}, "method": {"name": "r²SCAN on a slab", "program": "dft", "known_error": "In our r²SCAN tests, work functions were 0.2 eV too low on average and up to 0.7 (37 faces of 16 crystals), and five elements' mean surface energies within 21% of measurement; compounds' are untested."}, "notes": ["The surface stress is rough: in our test on one face of a metal, it went from 0.8 to 1.9 N/m with the mesh and the thickness.", "The cut breaks 45.6 Sc–B (2.48 to 2.66 Å), 9.8 B–B (1.72 to 1.75 Å), 9.8 Sc–Sc (2.99 to 3.33 Å) and 6.5 Sc–Rh (3.00 Å) bonds per nm², for the two new faces together.", "The slab's two sides differ, so its energy and stress are their means, and any pair of numbers is in the order of the terminations.", "The slab is bare and stoichiometric. A learned potential (PET-OMat) chose its cut and starting positions, from which r²SCAN relaxed it, with its middle held. A reconstruction may have been missed, and no other thickness was tried."], "values": {"mean_surface_energy_J_per_m2": 3.04, "work_function_eV": [4.09, 5.13], "mean_tensile_surface_stress_averaged_over_directions_N_per_m": 2.2, "outer_atoms_move_out_from_slab_middle_A": [{"B": -0.07}, {"B": -0.24}]}, "structure": {"cell": {"a": 8.9, "b": 11.182, "c": 3.452}, "sites": [["Sc", "4g", 0.0558, 0.1261, 0], ["Sc", "4g", 0.1814, 0.4144, 0], ["Rh", "4g", 0.1406, 0.6803, 0], ["B", "4h", 0.0201, 0.287, 0.5], ["B", "4h", 0.0541, 0.5637, 0.5], ["B", "4h", 0.1034, 0.972, 0.5], ["B", "4h", 0.1314, 0.8187, 0.5], ["B", "4h", 0.204, 0.2377, 0.5], ["B", "4h", 0.2478, 0.0782, 0.5]], "relaxed_in": "r²SCAN", "starting_structure": "a calculated one from the Materials Project", "slab": {"atoms": 36, "thickness_A": 11.2, "surface_cell": {"a": 3.45, "b": 8.9, "gamma": 90.0}}}, "ground_state": {"method": "r²SCAN", "program": "dft", "energy_above_hull_meV_per_atom": 0, "magnetic_order": "none"}, "notes_on_the_results": {"notes": ["Another cut of this face gives 3.13 J/m², as the mean of its two sides."]}, "run_times": {"this_property": ["The learned potential PET-OMat, first guess at the structure, which DFT may not use (36 atoms): 9 s on 4 vCPUs (AMD EPYC).", "The learned potential PET-OMat, screening and relaxations of candidate slabs, 4 runs: from 65 s (at most 112 atoms, 1 face) to 6.7 min (at most 200 atoms, 9 faces) on 16 vCPUs (AMD EPYC), summing to 16 min.", "r²SCAN relaxation in a fixed cell, 4 runs (cell with vacuum): from 68 s (36 atoms, 55 k-points, 6 steps) to 4.2 min (72 atoms, 44 k-points, 7 steps) on 16 vCPUs, summing to 9.3 min.", "r²SCAN single point, 7 runs: from 50 s (36 atoms, 640 k-points) to 5.3 min (180 atoms, 28 k-points, cell with vacuum) on 16 vCPUs (Intel Xeon), summing to 16 min.", "Together these used 11 vCPU-hours.", "These runs were for 4 cuts of its faces together."]}}